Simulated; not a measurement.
{"step": "SiH3OCH(CH3)2* → SiH2OCH(CH3)2* + H*", "face": "Ti₅Si₃(0001)", "about": "Part of a network of reactions for the thermal atomic layer deposition of Ti5Si3 on itself. The slab was cut from the crystal at rev-vdW-DF2's lattice (a = 7.444, c = 5.105 Å), and is 7.7 Å thick, with its lowest 53% of atoms held and Si and Ti outermost. In rev-vdW-DF2 it had the lowest surface energy of 13 endings of 3 low-index faces that aren't polar, each in its smallest cell, at chemical potentials midway between those of the film's equilibria with its two neighbouring solids. It's a magnet in rev-vdW-DF2, with up to 0.3 μB on an atom, and the learned potentials that proposed its structures take no spin. In rev-vdW-DF2's tests of this slab with Cl, CO and an adatom, a finer k-mesh than the energies' moved an energy of adsorption by up to 0.005 eV (0.2%), and more held layers by 0.08 eV (3.8%), where the percentages are of those energies' mean size. The moments lie in the slab's held underside, and the calculated crystal has none. They vary by a few μB a cell with the method and the k-mesh, at little cost in energy. r²SCAN+rVV10 would make the clean slab a stronger magnet, and 10 meV an atom lower than without spin, but that state isn't used.", "method": "Plane-wave PAW DFT in our DFT code. rev-vdW-DF2 made the structures and vibrations, from starts that learned potentials proposed, and r²SCAN+rVV10, optB88-vdW and RPBE are single points on those structures. optB88-vdW is close kin to rev-vdW-DF2, so their agreement shows little, and RPBE has no dispersion, so it binds large fragments too weakly. A star marks what is adsorbed. Each fragment is alone in its cell on a clean face, where a film that grows is crowded and rough. Energies are electronic, with no zero-point energy unless they say so. The slab is Ti54Si36, with its lowest 48 atoms held, in a cell of 1.44 nm² by 27.5 Å, with a dipole correction. Its k-mesh is 2×2 shifted for structures and 3×3 shifted for energies, which are extrapolated from a Gaussian smearing of 0.2 eV. Each energy had a search for lower electronic states. rev-vdW-DF2's also tested for a magnet, and the other methods have spin only where it found one. Wavenumbers are with the slab held still, so by the reduced mass the stretch of a bond to one of its atoms is too low, by up to about half where that atom is much the lighter. Reactants and products are each at their lowest found, and apart, from runs that aren't among those timed here. For a metal complex that any cycle doses, a whole silane, H2, O2, O3 and N2O, that is only among the forms in which it lands from the gas. Free molecules and solids were relaxed in rev-vdW-DF2 too, in cells and meshes of their own, and each method has one cutoff for them and the slab. Atoms count as bonded within 1.22 times the sum of their covalent radii plus 0.1 Å, and hollows of different stacking aren't told apart.", "search": "The learned potential PET-MAD began 18 scans and 40 guesses with the bonds half made, and refined the lowest, which it also tried at 24 other places. Another learned potential climbed from 32 copies of the lowest tops. DFT tried 3 of the lowest paths, and a lower one may exist. Moves between sites and conformers are taken to be faster than the step. One calculator jumped between all these structures, which is the likely cause of any warning on its trajectory's energy.", "known_errors": ["Against 15 barriers of small molecules on Ru, Rh, Ir and NiAl, derived from measurements (three are those of functionals that match molecular beams, one of them RPBE), the mean absolute error was 0.41 eV (46% of the mean size) in rev-vdW-DF2, 0.50 (55%) in r²SCAN+rVV10, 0.35 (39%) in optB88-vdW and 0.16 (18%) in RPBE. On average rev-vdW-DF2 put the 7 from the gas 0.56 eV (77%) too low, the 5 splittings on the surface 0.29 eV (31%) too low and the 3 recombinations 0.28 eV (22%) too high. In rev-vdW-DF2, 29 differences between them of over 0.2 eV (0.87 on average) were 58% off, and 86% had the right sign. So rev-vdW-DF2 missed our pass mark (0.2 eV and 25%, with differences under 50% off and 85% right in sign). RPBE met it. Trends between faces are barely tested. No measured case had a halogen, a precursor or a large ligand, or was on Mo or a silicide.", "A random 162 steps were searched again on PET-MAD alone, about three times as hard and from another seed. In rev-vdW-DF2 its top was over 0.1 eV lower (about 14% of a typical barrier) in 24, and that much higher in 11. Only 10 of the lower ones were converged saddles that lead to the products, and those were at most 0.5 eV lower.", "As a test of the program alone, VASP made r²SCAN+rVV10 single points on the same structures for 1099 steps of smaller fragments without spin. Its barriers differed from our DFT code's by a mean 0.004 eV (0.6% of their mean size), and by at most 0.03."], "outcome": "The top is a saddle that was converged on DFT's forces, with a negative curvature along its mode. DFT relaxations from its two sides gave the structures before and after it. Those could stop at 0.05 eV/Å, so either may be a shelf and no true minimum. The saddle's mode hardly changes the reacting Si–H distance, so it's mainly another motion, such as a turn, a slide or an approach to the slab.", "top_above_the_reactants_eV": {"rev-vdW-DF2": 0.33, "r²SCAN+rVV10": 0.37, "optB88-vdW": 0.37, "RPBE": 0.4, "range": "0.07 eV, 19% of their mean size (0.04 eV without RPBE)"}, "top_above_the_free_molecule_eV": {"rev-vdW-DF2": -2.64, "r²SCAN+rVV10": -2.79, "optB88-vdW": -2.56, "RPBE": -1.33, "range": "1.46 eV, 63% of their mean size (0.23 eV without RPBE)", "signs": "agree"}, "reaction_energy_eV": {"rev-vdW-DF2": -1.01, "r²SCAN+rVV10": -1.05, "optB88-vdW": -0.99, "RPBE": -0.95, "range": "0.10 eV, 10% of their mean size (0.06 eV without RPBE)", "signs": "agree"}, "rates": {"about": "By transition-state theory, at kT/h over the highest in free energy of the top and the two sides, with no tunnelling, diffusion or count of equivalent paths. Where two fragments meet, a constant is per site, and is to be multiplied by both coverages. The adsorbate's atoms vibrate harmonically on a rigid slab, with imaginary modes and those under 50 cm⁻¹ raised to that, which understates the entropy of what is loosely bound.", "°C": [200, 300, 400], "forward": {"rev-vdW-DF2_zero_point_change_to_the_top_eV": -0.05, "rev-vdW-DF2_prefactor_over_the_top_at_300_°C_per_s": "5.7e+12", "log10_rate_constant_per_s": {"rev-vdW-DF2": [9.7, 10.3, 10.7], "r²SCAN+rVV10": [9.3, 9.9, 10.4], "optB88-vdW": [9.3, 9.9, 10.4], "RPBE": [9.0, 9.7, 10.2], "range": [0.7, 0.6, 0.5], "range_without_RPBE": [0.4, 0.4, 0.3]}}, "backward": {"rev-vdW-DF2_zero_point_change_to_the_top_eV": -0.03, "rev-vdW-DF2_prefactor_over_the_top_at_300_°C_per_s": "4.0e+12", "log10_rate_constant_per_s": {"rev-vdW-DF2": [-1.5, 1.0, 2.8], "r²SCAN+rVV10": [-2.3, 0.3, 2.1], "optB88-vdW": [-1.7, 0.8, 2.6], "RPBE": [-1.5, 1.0, 2.7], "range": [0.8, 0.7, 0.7], "range_without_RPBE": [0.8, 0.7, 0.7]}}, "from_the_gas": {"about": "Of an ideal gas that is trapped at every collision, and then either leaves or takes this step, on 15 sites a nm².", "collisions_per_site_and_s_at_10_Pa": [8500.0, 7700.0, 7100.0], "log10_chance_per_collision": {"rev-vdW-DF2": [0.0, 0.0, 0.0], "r²SCAN+rVV10": [0.0, 0.0, 0.0], "optB88-vdW": [0.0, 0.0, 0.0], "RPBE": [0.0, 0.0, 0.0], "range": [0.0, 0.0, 0.0], "range_without_RPBE": [0.0, 0.0, 0.0]}}}, "in_rev-vdW-DF2": {"apart": {"SiH3OCH(CH3)2*": "O to 1 Ti; Si to 3 Ti; H to 1 Ti (×2)", "SiH2OCH(CH3)2*": "O to 1 Ti; Si to 3 Ti; H to 1 Ti", "H*": "H to 3 Ti"}, "along_the_path": {"before": {"eV_against_the_top_on_the_structures_mesh": -0.31, "parting_Si12–H15_Å": 1.66, "bonded": "O to 1 Ti; Si to 3 Ti; H to 1 Ti (×2)"}, "top": {"eV_against_the_top_on_the_structures_mesh": 0.0, "parting_Si12–H15_Å": 2.21, "bonded": "O to 1 Ti; Si to 3 Ti; H to 1 Ti; H to 1 Si and 1 Ti"}, "after": {"eV_against_the_top_on_the_structures_mesh": -0.02, "parting_Si12–H15_Å": 2.2, "bonded": "O to 1 Ti; Si to 3 Ti; H to 1 Ti; H to 1 Si and 2 Ti"}}, "at_the_top": {"bonds_to_the_slab_Å": {"O11–Ti(s)": [2.11], "Si12–Ti(s)": [2.53, 2.67, 2.73], "H14–Ti(s)": [2.0], "H15–Si(s)": [1.69], "H15–Ti(s)": [1.9]}, "own_bonds_Å": {"C1–C5": 1.52, "C5–C7": 1.52, "C5–O11": 1.47, "O11–Si12": 1.74, "Si12–H13": 1.5, "Si12–H14": 1.58}, "bader_charge_e": -1.21, "bader_charges_e": {"C1": 0.02, "C5": 0.44, "C7": 0.03, "O11": -1.35, "Si12": 1.49}, "work_function_eV": {"clean": 4.54, "with_it": 4.03}, "d_band_centre_of_the_bonded_atoms_when_clean_eV": 0.95, "moment_of_the_cell_μB": {"clean": 2.07, "with_it": 1.13}, "largest_move_of_a_slab_atom_Å": 0.21, "wavenumbers_cm-1": "44 60 77 83 143 204 219 225 252 296 325 381 414 433 485 607 630 792 831 902 905 917 976 1082 1108 1128 1160 1267 1318 1329 1355 1368 1425 1426 1438 1448 1705 2099 2922 2939 2943 3008 3014 3018 3021", "structure_Å": "C1 0.00 0.00 3.44; H2 -0.46 0.18 4.43; H3 0.13 -1.08 3.32; H4 -0.69 0.36 2.67; C5 1.33 0.73 3.35; H6 2.03 0.33 4.11; C7 1.22 2.24 3.49; H8 0.56 2.65 2.71; H9 2.20 2.71 3.40; H10 0.79 2.49 4.47; O11 1.95 0.44 2.06; Si12 3.41 -0.48 1.76; H13 3.55 -1.24 3.04; H14 4.61 0.54 1.80; H15 1.78 -1.77 1.00; Ti(s) 1.53 0.44 -0.01; Ti(s) 3.15 -2.26 -0.21; Ti(s) 4.77 0.40 -0.18; Si(s) 0.58 -2.05 -0.15"}}, "doubts": ["Some of these results are doubtful; see the notes after them."], "notes_on_the_results": {"doubts": ["SiH3OCH(CH3)2* has no spin in r²SCAN+rVV10, which would make the slab a stronger magnet. Its energy includes rev-vdW-DF2's change with spin less the clean slab's, of -0.02 eV.", "SiH3OCH(CH3)2* had the program's warning on its electronic state: unconfirmed state.", "SiH2OCH(CH3)2* has no spin in r²SCAN+rVV10, which would make the slab a stronger magnet. Its energy includes rev-vdW-DF2's change with spin less the clean slab's, of -0.01 eV.", "SiH2OCH(CH3)2* had the program's warning on its electronic state: unconfirmed state.", "H* has no spin in r²SCAN+rVV10, which would make the slab a stronger magnet. Its energy includes rev-vdW-DF2's change with spin less the clean slab's, of -0.03 eV.", "H* had the program's warning on its electronic state: changed order, unconfirmed state.", "On a rigid slab the saddle has no imaginary mode, so its lowest one is left out of the rates.", "The top has no spin in r²SCAN+rVV10, which would make the slab a stronger magnet. Its energy includes rev-vdW-DF2's change with spin less the clean slab's, of -0.02 eV.", "The top had the program's warning on its electronic state: unconfirmed state.", "On PET-MAD the molecule broke as it landed in 12 of 112 tries, so it probably also has a faster way to split than this one."]}, "run_times": ["a search for a fragment's poses with the learned potential PET-MAD (105 atoms): 2,591 s on 16 vCPUs (Intel Xeon).", "a search for a step's saddles with the learned potential PET-MAD (105 atoms): 1,426 s on 16 vCPUs (Intel Xeon).", "rev-vdW-DF2 search for a saddle and its ends in our DFT code, with the learned potential PET-MAD choosing the steps, 2 runs (105 atoms): 946 to 4,013 s each on 16 vCPUs (AMD EPYC).", "rev-vdW-DF2 relaxation of a slab in our DFT code (90 atoms): 360 s on 16 vCPUs (AMD EPYC).", "rev-vdW-DF2 single point on a slab in our DFT code, with a search for lower electronic states, 4 runs (90 to 105 atoms): 74 to 3,225 s each on 16 vCPUs (AMD EPYC).", "r²SCAN+rVV10 single point on a slab in our DFT code, with a search for lower electronic states, 2 runs (90 to 105 atoms): 168 to 384 s each on 16 vCPUs (AMD EPYC, Intel Xeon).", "optB88-vdW single point on a slab in our DFT code, with a search for lower electronic states (90 atoms): 2,312 s on 16 vCPUs (Intel Xeon).", "RPBE single point on a slab in our DFT code, with a search for lower electronic states (90 atoms): 973 s on 16 vCPUs (AMD EPYC).", "searches for saddles and their ends with a learned potential, and not DFT (105 atoms): 25 s on one shared H100.", "rev-vdW-DF2 single point on a slab in our DFT code, with a search for lower electronic states (105 atoms): 1,708 s on 32 vCPUs (Intel Xeon).", "optB88-vdW single point on a slab in our DFT code, with a search for lower electronic states (105 atoms): 1,536 s on 32 vCPUs (Intel Xeon).", "RPBE single point on a slab in our DFT code, with a search for lower electronic states (105 atoms): 545 s on 32 vCPUs (AMD EPYC).", "rev-vdW-DF2 force constants of an adsorbate by finite differences in our DFT code, 3 runs (105 atoms): 1,652 to 4,006 s each on 16 vCPUs (AMD EPYC, Intel Xeon)."]}